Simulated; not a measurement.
{"series": "Loss of an alkene from X in SeX2, in the gas", "what_changes": "the ligand X", "about": "These values are gathered from the members' own records, and the series may have further members that aren't given here. A pair of members is compared in the methods that have both. The methods disagree on it if two put it in opposite orders, each by more than any stated margin, and it's otherwise too close to tell if one is within that margin. Signs are counted likewise. A percentage is null where the mean size is within the margin. Agreement between methods doesn't show that they're right.", "quantities": [{"quantity": "the reaction's enthalpy at 298 K, in kJ/mol", "methods_and_checks": ["Single points, in Gaussian bases, on PBE0-D3(BJ) structures, with shared vibrational and spin–orbit terms. CCSD(T) is in a triple-zeta basis, with MP2's correction to quadruple zeta. A member may never have been made. The check that follows covers only the members that are marked as within it. On 16 measured enthalpies of reductive elimination (of H2, CH4, SiH4 or a halogen, mostly from groups 13 and 14), ωB97M-V is off by a mean of 11 kJ/mol (3.7%), and passes the marks that were set beforehand."], "members": [{"member": "Se(NHtBu)2 (X = NHtBu, tert-butylamido)", "ωB97M-V": 72.5, "PBE0-D3(BJ)": 78.5, "r²SCAN-D4": 72.1, "ωB97M(2)": 77.1, "CCSD(T)": 74.3}, {"member": "Se(NEtMe)2 (X = NEtMe, ethylmethylamido)", "ωB97M-V": 80.7, "PBE0-D3(BJ)": 93.8, "r²SCAN-D4": 85.6, "ωB97M(2)": 84.4, "CCSD(T)": 79.6}, {"member": "Se(NEt2)2 (X = NEt2, diethylamido)", "ωB97M-V": 78.2, "PBE0-D3(BJ)": 89.2, "r²SCAN-D4": 81.9, "ωB97M(2)": 80.5, "CCSD(T)": 77.3}, {"member": "Se(NiPr2)2 (X = NiPr2, diisopropylamido)", "ωB97M-V": 58.7, "PBE0-D3(BJ)": 66.3, "r²SCAN-D4": 57.7, "ωB97M(2)": 60.6, "CCSD(T)": 56.8}, {"member": "Se(OEt)2 (X = OEt, ethoxo)", "ωB97M-V": 66.5, "PBE0-D3(BJ)": 78.5, "r²SCAN-D4": 73.9, "ωB97M(2)": 70.3, "CCSD(T)": 64.6}, {"member": "Se(OiPr)2 (X = OiPr, isopropoxo)", "ωB97M-V": 73.1, "PBE0-D3(BJ)": 80.6, "r²SCAN-D4": 77.7, "ωB97M(2)": 77.6, "CCSD(T)": 73.2}, {"member": "Se(OtBu)2 (X = OtBu, tert-butoxo)", "ωB97M-V": 72.9, "PBE0-D3(BJ)": 76.2, "r²SCAN-D4": 75.7, "ωB97M(2)": 77.4, "CCSD(T)": 74.3}], "agreement": {"margin": 4.0, "all methods": {"on_each_member's_sign": {"agree": 7, "disagree": 0}, "on_each_pair's_order": {"agree": 11, "disagree": 0, "too_close_to_tell": 10}}, "PBE0-D3(BJ) against ωB97M-V": {"on_each_member's_sign": {"agree": 7, "disagree": 0}, "on_each_pair's_order": {"agree": 14, "disagree": 0, "too_close_to_tell": 7}, "mean_difference": 8.64, "mean_absolute_difference_as_percent_of_the_mean_size": 12.0, "mean_absolute_difference_in_changes_between_members_as_percent_of_their_mean_size": 49.9}, "r²SCAN-D4 against ωB97M-V": {"on_each_member's_sign": {"agree": 7, "disagree": 0}, "on_each_pair's_order": {"agree": 14, "disagree": 0, "too_close_to_tell": 7}, "mean_difference": 3.14, "mean_absolute_difference_as_percent_of_the_mean_size": 4.9, "mean_absolute_difference_in_changes_between_members_as_percent_of_their_mean_size": 41.8}, "ωB97M(2) against ωB97M-V": {"on_each_member's_sign": {"agree": 7, "disagree": 0}, "on_each_pair's_order": {"agree": 14, "disagree": 0, "too_close_to_tell": 7}, "mean_difference": 3.61, "mean_absolute_difference_as_percent_of_the_mean_size": 5.0, "mean_absolute_difference_in_changes_between_members_as_percent_of_their_mean_size": 14.8}, "CCSD(T) against ωB97M-V": {"on_each_member's_sign": {"agree": 7, "disagree": 0}, "on_each_pair's_order": {"agree": 15, "disagree": 0, "too_close_to_tell": 6}, "mean_difference": -0.357, "mean_absolute_difference_as_percent_of_the_mean_size": 1.8, "mean_absolute_difference_in_changes_between_members_as_percent_of_their_mean_size": 21.0}}}, {"quantity": "the saddle point's enthalpy over the separate reactants at 298 K, in kJ/mol", "methods_and_checks": ["Single points, in Gaussian bases, on PBE0-D3(BJ) structures, with shared vibrational and spin–orbit terms. CCSD(T) is in a triple-zeta basis, with MP2's correction to quadruple zeta. A member may never have been made. The check that follows covers only the members that are marked as within it. A check on 9 measured activation energies (of β-hydride elimination from alkyls of B, Al and Ga, and of the decay of SiH4, Si2H6 and GeH4) missed its marks, as only 5 gave a saddle in PBE0. With ωB97M-V added for such saddles, 9 of the same cases give one, and ωB97M-V is off by a mean of 10 kJ/mol (6.3%), and most on Si2H6, whose saddle lies under its products. Its changes between like molecules are 83% off, and too few are clear for a verdict."], "members": [{"member": "Se(NHtBu)2 (X = NHtBu, tert-butylamido)", "ωB97M-V": 288.8, "PBE0-D3(BJ)": 262.6, "r²SCAN-D4": 242.8, "ωB97M(2)": 285.1, "CCSD(T)": 274.3}, {"member": "Se(NEtMe)2 (X = NEtMe, ethylmethylamido)", "ωB97M-V": 273.2, "PBE0-D3(BJ)": 258.5, "r²SCAN-D4": 241.9, "ωB97M(2)": 271.2, "CCSD(T)": 264.1}, {"member": "Se(NEt2)2 (X = NEt2, diethylamido)", "ωB97M-V": 271.9, "PBE0-D3(BJ)": 255.0, "r²SCAN-D4": 240.1, "ωB97M(2)": 269.3, "CCSD(T)": 263.3}, {"member": "Se(NiPr2)2 (X = NiPr2, diisopropylamido)", "ωB97M-V": 268.5, "PBE0-D3(BJ)": 257.6, "r²SCAN-D4": 245.1, "ωB97M(2)": 267.1, "CCSD(T)": 262.4}, {"member": "Se(OEt)2 (X = OEt, ethoxo)", "ωB97M-V": 248.9, "PBE0-D3(BJ)": 234.6, "r²SCAN-D4": 211.8, "ωB97M(2)": 248.0, "CCSD(T)": 245.7}, {"member": "Se(OiPr)2 (X = OiPr, isopropoxo)", "ωB97M-V": 237.1, "PBE0-D3(BJ)": 220.6, "r²SCAN-D4": 197.4, "ωB97M(2)": 237.1, "CCSD(T)": 236.0}, {"member": "Se(OtBu)2 (X = OtBu, tert-butoxo)", "ωB97M-V": 224.0, "PBE0-D3(BJ)": 204.3, "r²SCAN-D4": 182.1, "ωB97M(2)": 224.2, "CCSD(T)": 225.1}], "agreement": {"margin": 4.0, "all methods": {"on_each_member's_sign": {"agree": 7, "disagree": 0}, "on_each_pair's_order": {"agree": 15, "disagree": 0, "too_close_to_tell": 6}}, "PBE0-D3(BJ) against ωB97M-V": {"on_each_member's_sign": {"agree": 7, "disagree": 0}, "on_each_pair's_order": {"agree": 18, "disagree": 0, "too_close_to_tell": 3}, "mean_difference": -17.0, "mean_absolute_difference_as_percent_of_the_mean_size": 6.6, "mean_absolute_difference_in_changes_between_members_as_percent_of_their_mean_size": 20.3}, "r²SCAN-D4 against ωB97M-V": {"on_each_member's_sign": {"agree": 7, "disagree": 0}, "on_each_pair's_order": {"agree": 15, "disagree": 0, "too_close_to_tell": 6}, "mean_difference": -35.9, "mean_absolute_difference_as_percent_of_the_mean_size": 13.9, "mean_absolute_difference_in_changes_between_members_as_percent_of_their_mean_size": 33.5}, "ωB97M(2) against ωB97M-V": {"on_each_member's_sign": {"agree": 7, "disagree": 0}, "on_each_pair's_order": {"agree": 19, "disagree": 0, "too_close_to_tell": 2}, "mean_difference": -1.49, "mean_absolute_difference_as_percent_of_the_mean_size": 0.6, "mean_absolute_difference_in_changes_between_members_as_percent_of_their_mean_size": 6.2}, "CCSD(T) against ωB97M-V": {"on_each_member's_sign": {"agree": 7, "disagree": 0}, "on_each_pair's_order": {"agree": 18, "disagree": 0, "too_close_to_tell": 3}, "mean_difference": -5.93, "mean_absolute_difference_as_percent_of_the_mean_size": 2.4, "mean_absolute_difference_in_changes_between_members_as_percent_of_their_mean_size": 23.5}}}]}